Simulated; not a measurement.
{"formula": "CaIrO4", "space_group": "P2_1", "property": "pair of antisites", "of": {"defect": "Ca and Ir on each other's sites", "charge": 0}, "method": {"name": "r²SCAN supercell, relaxed in a fixed cell", "program": "dft", "known_error": "It wasn't checked against measurement; in our tests larger cells changed it by up to 0.52 eV, and may change it by more where the two atoms aren't neighbours or leave their sites."}, "notes": ["Two nearby atoms of unlike elements, from among Ca and Ir, were exchanged in an antiferromagnetic supercell of 96 atoms that repeats every 10.6 Å, and all atoms were relaxed in the fixed cell.", "The values leave out spin–orbit coupling.", "The remaining notes are on the crystal's structure and ground state.", "Without a U, r²SCAN can turn an insulating oxide or halide with moments into a metal.", "The magnetic orders were compared without spin–orbit coupling, which is strong on Ir, and can change which is lowest.", "r²SCAN can give a metal moments that are too large, or that the real one lacks, and can choose the wrong order."], "caution": "The crystal's structure or ground state is in some doubt; see the notes after the results.", "structure": {"cell": {"a": 5.324, "b": 4.898, "c": 5.753, "beta": 101.96}, "sites": [["Ca", "2a", 0.2466, 0, 0.0677], ["Ir", "2a", 0.2475, 0.5602, 0.5005], ["O", "2a", 0.0219, 0.87, 0.382], ["O", "2a", 0.1437, 0.4235, 0.191], ["O", "2a", 0.3536, 0.7079, 0.8014], ["O", "2a", 0.4805, 0.2564, 0.616]], "relaxed_in": "r²SCAN", "starting_structure": "a calculated one from the Alexandria database"}, "values": {"energy_to_exchange_two_nearby_atoms_eV": 3.56}, "ground_state": {"method": "r²SCAN", "program": "dft", "energy_above_hull_meV_per_atom": 55, "magnetic_order": "antiferromagnetic"}, "notes_on_the_results": {"notes": ["The cheapest pair is Ca–Ir (3.28 Å), whose exchange takes 3.56 eV.", "The mean distance to the atoms that were nearest to each site goes from 2.34 to 2.08 Å with Ir on Ca's site (6 O, which end at 1.81 to 2.71 Å) and from 1.93 to 2.29 Å with Ca on Ir's site (6 O, which end at 2.21 to 2.46 Å). Those atoms are each site's nearest before the swap, and needn't be so afterwards. The distances that shorten by 0.4 Å or more, to under 3.6 Å, are 1 Ir–O from 2.34 to 1.81 Å, 1 Ca–Ca from 3.84 to 3.40 Å, 1 Ca–O from 2.99 to 2.39 Å, 1 Ca–O from 3.35 to 2.39 Å, 1 Ca–O from 3.24 to 2.51 Å, 1 Ca–Ir from 3.76 to 3.34 Å and 20 more, which may include new bonds. In all, 2 Ca and 3 O move by 0.6 to 0.9 Å.", "The exchanged atoms' moments: Ir −0.6 μB, against −0.8 on its own site. Each is counted in a sphere whose size follows the atom's shortest bond, so part of a change can come from that. It has a net moment of 0.48 μB.", "A learned potential (PET-OMat) gave DFT its first guesses, and found no other low minimum by pushing the atoms around this pair, leaving aside any in which it goes back. Also relaxed: Ca–Ir (3.70 Å), 0.07 eV higher; Ca–Ir (3.76 Å), 0.07 eV higher. A further pair was relaxed only with that potential, which puts Ca–Ir (3.29 Å) higher, though it can misrank them.", "The remaining notes are on the crystal's structure and ground state.", "The crystal's relaxation began in space group P2_1/c with 12 atoms in the primitive cell, and didn't keep that symmetry.", "The pattern of the opposed spins is in doubt, since the order that was lowest in rougher runs seems to lack a change of structure by which the ground state gained.", "Spin–orbit coupling takes the ground state's density of states at the Fermi level from 0.14 to 0.09 per eV per atom."]}, "run_times": {"this_property": ["The learned potential PET-OMat, relaxations of a supercell with an antisite pair (96 atoms, 4 defect positions): 2.1 min on 16 vCPUs (AMD EPYC).", "r²SCAN relaxation in a fixed cell, 6 runs (96 atoms, 16 k-points, spin-polarised): from 3.2 min to 13 min (both of those: 10 steps) on 16 vCPUs, summing to 43 min.", "r²SCAN single point, 6 runs (96 atoms, 16 k-points, spin-polarised): 65 s to 3.6 min each on 16 vCPUs, summing to 14 min.", "r²SCAN single point, 3 runs (96 atoms, 120 k-points, spin-polarised): 7.8 to 12 min each on 32 vCPUs (Intel Xeon), summing to 29 min.", "r²SCAN single point (24 atoms, 64 k-points, spin-polarised): 63 s on 4 vCPUs (Intel Xeon Platinum 8488C).", "r²SCAN single point (24 atoms, 480 k-points, spin-polarised): 8 s on one H100 GPU.", "Together these used 31 vCPU-hours and 8 s of an H100.", "Its runs, timed or not, include those on the perfect crystal."]}}